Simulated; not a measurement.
{"formula": "KCoPO4·H2O", "space_group": "Pc", "property": "band gap", "method": {"name": "HSE06, without phonons or spin–orbit coupling", "program": "dft", "known_error": "In our tests on 44 magnetic insulators of 3d metals, HSE06 missed the measured gap, mostly an edge of absorption, by 0.7 eV on average, and was usually too wide."}, "notes": ["Whether the gap is direct is judged in the zone of the magnetic cell, which is twice as large as the crystal's primitive cell and folds its bands.", "Excitations within a partly filled d shell can absorb light far below this gap.", "The remaining notes are on the crystal's structure and ground state.", "r²SCAN+U can choose the wrong magnetic order, or give one to a crystal that really has none."], "caution": "The crystal's structure or ground state is in some doubt; see the notes after the results.", "structure": {"cell": {"a": 4.786, "b": 8.251, "c": 7.184, "beta": 128.95}, "sites": [["K", "2a", 0, 0.0443, 0], ["Co", "2a", 0.1202, 0.4853, 0.9952], ["H", "2a", 0.476, 0.3097, 0.8903], ["H", "2a", 0.6522, 0.2933, 0.1632], ["P", "2a", 0.5607, 0.2859, 0.5001], ["O", "2a", 0.215, 0.377, 0.2862], ["O", "2a", 0.4248, 0.2868, 1], ["O", "2a", 0.4915, 0.1062, 0.4958], ["O", "2a", 0.6452, 0.3695, 0.7266], ["O", "2a", 0.8676, 0.3127, 0.4892]], "relaxed_in": "r²SCAN+U (U = 2.3 eV on Co)", "starting_structure": "a calculated one from the Materials Project"}, "values": {"band_gap_eV": 4.85, "gap_type": "direct", "least_direct_gap_eV": 4.85, "sizes_of_the_largest_moments_within_atomic_spheres_μB": {"Co": 2.62}}, "ground_state": {"method": "r²SCAN+U", "program": "dft", "energy_above_hull_meV_per_atom": 1, "band_gap_eV": 3.58, "magnetic_order": "antiferromagnetic"}, "notes_on_the_results": {"notes": ["The remaining notes are on the crystal's structure and ground state.", "The crystal's relaxation began in space group Pm with 20 atoms in the primitive cell, and didn't keep that symmetry."]}, "run_times": {"this_property": ["HSE06 single point with band energies (40 atoms, 12 k-points, bands at 4 k-points, spin-polarised): 3.8 min on 16 vCPUs (AMD EPYC)."]}}